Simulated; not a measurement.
{"formula": "VPdPt2", "space_group": "P4/mmm", "property": "plasma frequency and Fermi velocity", "method": {"name": "r²SCAN", "program": "The DFT code and BoltzTraP2 26.3.1", "known_error": "In our tests on 28 metals, its plasma frequencies missed the measured ones by 13% in the median and were mostly too high, most of all in the magnets Fe and FeSn, at 1.7 and 2.6 times the measured."}, "notes": ["BoltzTraP2 interpolated the bands from 765 irreducible k-points. The sums over the Fermi surface are at 300 K, without spin–orbit coupling. The plasma frequency is Drude's, unscreened. All electrons are taken to have one mean free path λ, which isn't calculated. Correlations that make electrons heavier are left out.", "These are the figures of the magnetic order that is given, and can change much with that order.", "The remaining notes are on the crystal's structure and ground state.", "r²SCAN can give a metal moments that are too large, or that the real one lacks, and can choose the wrong order."], "values": {"plasma_frequency_eV": 4.33, "rms_fermi_velocity_1e5_m_per_s": 3.23, "resistivity_times_mean_free_path_1e-16_ohm_m2": 9.91, "lowest_plasma_frequency_eV": 4.31, "highest_plasma_frequency_eV": 4.35, "resistivity_times_mean_free_path_along_best_axis_1e-16_ohm_m2": 9.73, "resistivity_times_mean_free_path_along_worst_axis_1e-16_ohm_m2": 10.3, "spin_polarisation_of_current_percent": 47}, "structure": {"cell": {"a": 3.895, "c": 3.877}, "sites": [["V", "1a", 0, 0, 0], ["Pd", "1c", 0.5, 0.5, 0], ["Pt", "2e", 0, 0.5, 0.5]], "relaxed_in": "r²SCAN", "starting_structure": "a calculated one from the Alexandria database"}, "ground_state": {"method": "r²SCAN", "program": "dft", "energy_above_hull_meV_per_atom": 15, "magnetic_order": "ferromagnetic"}, "notes_on_the_results": {"notes": ["The plasma frequency is 4.35 eV in the ab plane and 4.31 along c, with a root mean square of 4.33.", "The resistivity times λ is 9.73 × 10⁻¹⁶ Ω m² in the ab plane and 10.3 along c, with a harmonic mean of 9.91.", "The mean plasma frequency is 3.72 eV for the majority spin and 2.23 eV for the minority spin, which add in squares. In these sums the two spins have 0.87 and 0.15 states per eV and atom, with root-mean-square velocities of 3.00 and 4.34 × 10⁵ m/s. With one relaxation time, the current's spin polarisation is 47%, in favour of the majority spin."]}, "run_times": {"this_property": ["r²SCAN single point with band energies (4 atoms, 3,456 k-points, bands at 128 k-points, spin-polarised): 56 s on 4 vCPUs (AMD EPYC).", "r²SCAN single point with band energies, 4 runs (4 atoms, 3,456 k-points, spin-polarised): from 14 s to 20 s (both of those: bands at 320 k-points) on 16 vCPUs (AMD EPYC), summing to 66 s.", "BoltzTraP2, band interpolation and Boltzmann transport, 3 runs (4 atoms, 16 bands): from 14 s (128 irreducible k-points) to 21 s (765 irreducible k-points) on 4 vCPUs (Intel Xeon), summing to 52 s.", "Together these used 25 vCPU-minutes."]}}